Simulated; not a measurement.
{"formula": "BaCa2Ti2H14", "space_group": "I4/mmm", "property": "Seebeck coefficient against doping and temperature", "of": {"carriers": "electrons"}, "method": {"name": "Boltzmann equation at a constant relaxation time, on r²SCAN's bands with spin–orbit coupling", "program": "The DFT code and BoltzTraP2 26.3.1", "known_error": "In our only tests with gaps over 1 eV in r²SCAN, on three oxides and TiCoSb, whose gaps reach 2.2 eV, it fell short of all 14 measured coefficients, typically by a third."}, "notes": ["BoltzTraP2 interpolated the bands from 77 k-points that symmetry leaves distinct, and misses further points near the edges by about 1 meV.", "Each mass is that of one parabolic band with as many electrons and the same conductivity or Seebeck coefficient.", "The values without an axis are for grains of all orientations side by side.", "While one sign of carrier conducts, the coefficient depends on how the relaxation time changes with energy, and not on its length. The second set of values has scattering in proportion to the density of states, which in doped crystals missed measurements by more, nearly always falling short, and sometimes had the wrong sign.", "The highest power factor is sought among the dopings of 10¹⁷ to 10²¹ per cm³ that give the coefficient the carriers' own sign, and leave the Fermi level within 0.5 eV of the gap.", "Doping only moves the Fermi level in the static crystal's bands, which is crude at 10²¹ per cm³. Phonon drag and polarons are left out, and whether the crystal can be so doped or so heated isn't calculated.", "The remaining notes are on the crystal's structure and ground state.", "The gap in r²SCAN is typically 20 to 30% too narrow, by our tests."], "caution": "Some of these results are doubtful; see the notes after them.", "values": {"net_doping_per_cm3": [1e+18, 1e+19, 1e+20, 1e+21], "seebeck_coefficient_microvolt_per_K": {"300 K": [-504, -309, -133, -35], "600 K": [-598, -401, -211, -67], "900 K": [-654, -456, -262, -95]}, "seebeck_coefficient_with_scattering_by_density_of_states_microvolt_per_K": {"300 K": [-448, -254, -88, 3], "600 K": [-537, -340, -152, -7], "900 K": [-589, -391, -197, -29]}, "seebeck_coefficient_by_axis_microvolt_per_K": {"a": {"300 K": [-505, -309, -134, -39], "600 K": [-601, -404, -215, -76], "900 K": [-660, -463, -269, -106]}, "c": {"300 K": [-504, -308, -132, -26], "600 K": [-594, -396, -205, -47], "900 K": [-642, -444, -249, -71]}}, "conductivity_over_relaxation_time_1e18_per_ohm_m_s": {"300 K": [0.024, 0.24, 2.2, 15], "600 K": [0.021, 0.2, 2.0, 13], "900 K": [0.017, 0.17, 1.6, 11]}, "conductivity_over_relaxation_time_by_axis_1e18_per_ohm_m_s": {"a": {"300 K": [0.022, 0.22, 2.1, 14], "600 K": [0.019, 0.19, 1.9, 13], "900 K": [0.016, 0.16, 1.6, 12]}, "c": {"300 K": [0.027, 0.27, 2.5, 15], "600 K": [0.023, 0.23, 2.2, 13], "900 K": [0.018, 0.18, 1.7, 11]}}, "undoped_seebeck_coefficient_microvolt_per_K": {"900 K": 63}, "undoped_seebeck_coefficient_with_scattering_by_density_of_states_microvolt_per_K": {"900 K": -210}, "undoped_seebeck_coefficient_by_axis_microvolt_per_K": {"a": {"900 K": 306}, "c": {"900 K": -1111}}, "undoped_conductivity_over_relaxation_time_1e18_per_ohm_m_s": {"900 K": 0.00015}, "undoped_conductivity_over_relaxation_time_by_axis_1e18_per_ohm_m_s": {"a": {"900 K": 0.00019}, "c": {"900 K": 7.7e-05}}, "undoped_carriers_of_each_sign_per_cm3": {"900 K": 4200000000000000.0}, "fermi_level_above_the_conduction_band_bottom_eV": {"300 K": [-0.09, -0.02, 0.06, 0.26], "600 K": [-0.23, -0.11, 0.02, 0.24], "900 K": [-0.41, -0.23, -0.04, 0.21]}, "conductivity_mass_in_electron_masses": {"300 K": [1.2, 1.2, 1.3, 1.9], "600 K": [1.4, 1.4, 1.4, 2.1], "900 K": [1.7, 1.7, 1.7, 2.5]}, "seebeck_mass_in_electron_masses": {"300 K": [1.1, 1.1, 1.1, 1.2], "600 K": [1.1, 1.1, 1.1, 1.1], "900 K": [1.2, 1.2, 1.2, 1.1]}, "highest_power_factor_over_relaxation_time_1e10_W_per_m_K2_s": {"300 K": 4.0, "600 K": 9.6, "900 K": 14}, "doping_at_that_power_factor_per_cm3": {"300 K": 9e+19, "600 K": 2e+20, "900 K": 3e+20}, "seebeck_coefficient_at_that_power_factor_microvolt_per_K": {"300 K": -141, "600 K": -153, "900 K": -170}, "gap_of_these_bands_eV": 1.73}, "structure": {"cell": {"a": 5.191, "c": 13.646}, "sites": [["Ba", "2a", 0, 0, 0], ["Ca", "4d", 0, 0.5, 0.25], ["Ti", "4e", 0, 0, 0.4039], ["H", "4e", 0, 0, 0.2703], ["H", "8j", 0.2392, 0.5, 0], ["H", "16m", 0.2345, 0.2345, 0.3585]], "relaxed_in": "r²SCAN", "starting_structure": "a calculated one from the Open Quantum Materials Database"}, "ground_state": {"method": "r²SCAN", "program": "dft", "energy_above_hull_meV_per_atom": 0, "magnetic_order": "none"}, "notes_on_the_results": {"notes": ["The bands have a gap of 1.73 eV, against a gap of 1.73 eV without spin–orbit coupling.", "Within 0.3 eV of their bottom, the conduction bands have minima at Γ (one valley).", "The undoped values hang on the gap, and the coefficient above all on the assumption that electrons and holes have the same relaxation time. At 900 K the two sets disagree even in its sign, so the bands alone don't settle it. At 900 K they hold only for a perfect crystal, since a real one's defects can outnumber so few carriers. At 900 K the coefficient can be tens of μV/K off, since the sums count no state over 18 kT from the Fermi level. At 300 and 600 K the gap is too wide for the sums to give them."]}, "run_times": {"this_property": ["r²SCAN+SOC single point with band energies, 2 runs (19 atoms, 75 k-points): 9 s (bands at 27 k-points) and 18 s (bands at 90 k-points) on 16 vCPUs (AMD EPYC).", "BoltzTraP2, band interpolation and Boltzmann transport (19 atoms, 5 bands, 77 irreducible k-points): 3 s on 4 vCPUs (AMD EPYC).", "BoltzTraP2, band interpolation and search for valleys (19 atoms, 5 bands, 77 irreducible k-points): 2 s on 4 vCPUs (AMD EPYC).", "Together these used 7.5 vCPU-minutes."]}}